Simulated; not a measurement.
{"material": "amorphous SiO₂/largely crystalline HfO₂ with an oxide layer of 50% B and 50% P", "family": "dipole layers between amorphous silica and largely crystalline hafnia", "design": {"dopant": "P", "codopant": "B", "share": 50}, "added_cations_1e14_per_cm2": {"B": 3.63, "P": 3.63}, "method": "Learned potentials made this structure. NEP89 quenched the two films, and PET-MAD relaxed them, and then, with every mass set to 25 u, melted the middle of the stack at 5000 K, held it at 3200 K for 4.5 ps, cooled it to 1400 K in 9 ps and then to 100 K, and relaxed it. r²SCAN at 500 eV (PAW, Γ point, dipole correction) then relaxed it for up to 12 steps, towards 0.12 eV/Å. Atoms tagged 0 stayed where the potentials put them, and those tagged 2 moved as one body. The undoped stacks' and crystalline oxides' values were calculated beforehand in the DFT code, with the same PAW files. A threshold shift is the vacuum step of a blank, which is the same stack with a layer of HfO₂, less this stack's. In trials with P alone, no chain of bonds joined the silica to the hafnia in 3 of 16 cells. The shift of such a cell is that of two separate faces with the oxide between them, and not of a bonded gate stack.", "check_against_measurements": "This method missed its check: for six elements, differences between mean shifts were 0.32 V off, where 0.25 was allowed and predicting no change gives 0.44. That supports a large change's direction, and not its size. The other quantities are unchecked. No measured shift was compared for B. No measured shift was compared for P.", "limits": "There is no silicon channel, gate metal or fixed charge, and the layer was put at the interface by hand. The potentials have no explicit long-range electrostatics. PET-MAD's energies favour large dipoles more than r²SCAN's do, so it probably exaggerates differences between layers. The slab's free faces can set its gap. The melt's height is fixed by an assumed volume for each oxide, which the added thickness mostly repeats.", "note": "This is one small glass. Its step scatters from glass to glass by 0.6 to 1.2 V, depending on the layer, so only the mean of many is a prediction. A state's shares are as the DFT code divides it among the atoms, and another division would give other shares.", "zero_of_the_shifts": "The blank only adds HfO₂ to HfO₂, which should shift nothing, yet its vacuum step lies 0.26 ± 0.05 V from that of the stack with no layer, for an unknown cause. So the zero of these shifts is unsure by about that much, and those from the blank were mostly more negative than the measured ones.", "threshold_shift_of_all_cells_V": {"mean": -0.343, "standard_error": 0.113, "cells": 126, "mean_from_the_stack_with_no_layer": -0.078}, "r2SCAN": {"vacuum_step_hafnia_less_silica_eV": 2.189, "slab_gap_eV": 1.98, "highest_filled_state_shares": {"O": 0.95, "Si": 0.0, "Hf": 0.05, "B": 0.0, "P": 0.0}, "lowest_empty_state_shares": {"O": 0.69, "Si": 0.31, "Hf": 0.0, "B": 0.0, "P": 0.0}, "threshold_shift_V": -3.689, "largest_force_left_eV_per_angstrom": 0.119, "dopants": {"B": {"effective_coordination_number": 2.87, "oxygen_bond_angstrom": 1.364, "share_of_its_oxygens_on_Si": 0.42, "share_of_its_oxygens_on_Hf": 0.33}, "P": {"effective_coordination_number": 3.92, "oxygen_bond_angstrom": 1.538, "share_of_its_oxygens_on_Si": 0.06, "share_of_its_oxygens_on_Hf": 0.69}}, "Si_O_Si_bridges": 44, "oxygens_on_one_Si": 7, "O_O_bonds": 0}, "structure_from_the_learned_potentials": {"cell_angstrom": [10.5, 10.5, 30.0], "elements": "O Si O O O O Si O O O Si O O O Si O O Si O Si O Si O O O Si O Si Si O Si Si O O O O Si O O O O O Si O O O O O Si Si Si Si O O O O O O O O Si O O Si Si Si O O Si O Si O O Hf O Hf Hf Hf Hf O Hf O Hf Hf O O Hf O Hf O Hf O Hf O O Hf O O O Hf O Hf O O O O O O O O O O Hf O O O O O O O O O O O Hf Hf Hf O Hf O O Hf O O O O Hf O Hf O Hf O O O O O O O B B O O O O P O O O B P O O P P O O O B", "tags": "010100001001101001000101011101000010001111011110110101011011111010010011112211221221121212112222111112212221122121222111122212211112121112222121111111111111111111111111", "positions_angstrom": [[2.121, 7.28, 5.474], [6.474, 8.468, 10.188], [10.264, 1.556, 8.209], [5.446, 3.906, 13.632], [2.691, 8.242, 7.963], [8.355, 8.876, 7.028], [4.831, 10.38, 6.358], [0.05, 10.174, 6.248], [6.371, 1.909, 12.074], [6.27, 8.581, 8.596], [0.687, 0.964, 6.985], [2.681, 9.061, 10.913], [1.676, 2.54, 9.956], [10.127, 7.461, 5.845], [1.447, 8.111, 11.394], [0.096, 8.623, 8.261], [5.405, 4.219, 6.624], [5.264, 5.669, 10.463], [1.073, 3.748, 7.814], [0.381, 2.865, 8.968], [3.674, 9.359, 5.779], [9.59, 3.949, 11.489], [3.021, 3.514, 5.951], [8.011, 8.812, 10.55], [0.8, 4.905, 5.49], [5.625, 5.414, 14.313], [6.957, 6.029, 13.635], [5.448, 3.249, 12.149], [0.868, 6.426, 6.058], [5.983, 4.348, 11.075], [1.425, 3.586, 6.238], [3.498, 0.993, 8.58], [4.831, 1.484, 5.884], [4.603, 10.494, 7.95], [8.862, 10.481, 15.566], [6.742, 6.724, 6.867], [9.913, 8.779, 6.798], [4.023, 2.496, 8.182], [3.514, 0.836, 10.253], [2.303, 4.804, 13.473], [8.488, 0.064, 12.318], [8.879, 5.352, 11.923], [6.857, 8.356, 7.11], [3.813, 5.796, 11.257], [2.026, 7.224, 12.622], [9.791, 3.643, 9.893], [6.12, 7.006, 10.78], [1.055, 6.288, 7.676], [3.141, 6.026, 12.756], [8.464, 6.299, 13.212], [1.317, 7.613, 8.566], [8.954, 9.072, 11.861], [0.813, 2.128, 5.835], [0.082, 8.966, 11.627], [2.126, 0.716, 7.728], [3.715, 0.042, 12.782], [3.897, 2.935, 11.678], [6.137, 9.443, 6.114], [8.838, 2.697, 12.156], [1.26, 7.156, 10.104], [3.93, 9.972, 11.303], [0.622, 4.066, 12.052], [4.355, 6.306, 13.788], [5.452, 5.758, 7.237], [7.86, 1.526, 12.692], [3.242, 7.932, 6.446], [4.287, 6.706, 6.63], [5.387, 9.491, 10.9], [4.372, 2.923, 6.639], [5.309, 5.519, 8.844], [2.642, 2.107, 11.146], [8.654, 7.864, 12.898], [4.468, 4.746, 20.878], [8.531, 6.361, 19.858], [2.586, 3.392, 22.505], [4.337, 4.806, 22.991], [6.684, 3.397, 16.799], [10.02, 2.721, 20.454], [4.336, 10.053, 23.004], [6.091, 5.918, 22.711], [5.474, 6.385, 17.822], [9.585, 3.388, 22.509], [0.836, 4.804, 22.991], [2.85, 0.655, 19.999], [4.294, 7.458, 19.358], [2.586, 0.666, 22.708], [0.296, 9.39, 19.266], [4.335, 8.68, 24.476], [5.316, 9.813, 16.9], [7.832, 3.431, 24.464], [5.852, 8.771, 20.382], [3.09, 3.353, 18.248], [9.587, 2.138, 24.093], [2.586, 8.64, 22.521], [4.333, 3.434, 24.462], [0.837, 10.052, 23.004], [6.447, 10.476, 15.449], [9.86, 7.753, 19.876], [4.27, 2.256, 20.378], [1.918, 10.396, 16.315], [7.277, 1.757, 17.581], [7.838, 4.804, 22.994], [0.836, 6.238, 24.522], [2.332, 5.798, 19.587], [4.337, 0.995, 24.521], [6.084, 3.394, 22.507], [6.084, 8.641, 22.521], [1.509, 2.127, 20.331], [7.773, 4.809, 20.892], [0.837, 0.994, 24.523], [0.839, 3.432, 24.462], [9.787, 0.775, 19.667], [2.587, 7.385, 24.1], [6.162, 4.358, 18.451], [7.842, 6.238, 24.524], [9.586, 0.661, 22.713], [6.088, 0.666, 22.71], [1.725, 0.134, 18.341], [7.708, 2.26, 20.291], [7.528, 9.839, 20.818], [1.287, 9.997, 20.828], [9.588, 5.916, 22.706], [9.585, 8.638, 22.52], [4.336, 6.239, 24.52], [5.974, 3.41, 20.427], [7.835, 10.052, 23.006], [6.087, 2.142, 24.092], [0.715, 4.387, 20.916], [2.662, 3.881, 20.31], [6.107, 9.924, 18.742], [4.096, 1.017, 18.008], [2.587, 2.142, 24.09], [4.288, 9.941, 20.847], [2.585, 5.918, 22.706], [1.9, 8.054, 18.609], [3.526, 9.413, 16.231], [7.844, 0.576, 19.195], [7.837, 0.993, 24.526], [9.588, 7.384, 24.1], [0.837, 8.679, 24.476], [6.088, 7.387, 24.102], [5.826, 7.949, 16.815], [7.832, 8.678, 24.478], [6.777, 7.139, 19.408], [8.428, 3.883, 15.563], [5.824, 5.274, 15.909], [3.479, 6.335, 17.454], [7.723, 1.563, 14.29], [2.419, 0.48, 13.216], [1.08, 4.246, 13.317], [0.257, 9.221, 16.487], [4.813, 2.781, 16.432], [8.884, 9.632, 17.944], [2.503, 1.881, 16.272], [9.201, 9.2, 16.471], [8.565, 7.972, 16.004], [10.02, 3.53, 18.612], [9.494, 5.873, 14.444], [7.646, 0.47, 15.142], [2.894, 6.938, 18.775], [1.83, 1.395, 12.32], [10.484, 4.79, 16.609], [3.597, 2.304, 17.27], [9.739, 4.582, 15.285], [1.784, 0.065, 14.268], [8.839, 5.522, 18.115], [0.28, 3.814, 14.39], [9.785, 4.597, 17.86]]}, "structure_after_r2SCAN": {"cell_angstrom": [10.5, 10.5, 30.0], "elements": "O Si O O O O Si O O O Si O O O Si O O Si O Si O Si O O O Si O Si Si O Si Si O O O O Si O O O O O Si O O O O O Si Si Si Si O O O O O O O O Si O O Si Si Si O O Si O Si O O Hf O Hf Hf Hf Hf O Hf O Hf Hf O O Hf O Hf O Hf O Hf O O Hf O O O Hf O Hf O O O O O O O O O O Hf O O O O O O O O O O O Hf Hf Hf O Hf O O Hf O O O O Hf O Hf O Hf O O O O O O O B B O O O O P O O O B P O O P P O O O B", "tags": "010100001001101001000101011101000010001111011110110101011011111010010011112211221221121212112222111112212221122121222111122212211112121112222121111111111111111111111111", "positions_angstrom": [[2.121, 7.28, 5.474], [6.549, 8.488, 10.183], [10.264, 1.556, 8.209], [5.563, 3.871, 13.466], [2.691, 8.242, 7.963], [8.355, 8.876, 7.028], [4.831, 10.38, 6.358], [0.05, 10.174, 6.248], [6.492, 1.883, 11.92], [6.27, 8.581, 8.596], [0.687, 0.964, 6.985], [2.834, 8.98, 10.963], [1.685, 2.511, 9.934], [10.127, 7.461, 5.845], [1.549, 8.079, 11.412], [0.096, 8.623, 8.261], [5.405, 4.219, 6.624], [5.344, 5.679, 10.456], [1.073, 3.748, 7.814], [0.381, 2.865, 8.968], [3.674, 9.359, 5.779], [9.608, 3.996, 11.428], [3.021, 3.514, 5.951], [8.103, 8.817, 10.463], [0.8, 4.905, 5.49], [5.747, 5.349, 14.204], [7.035, 6.044, 13.518], [5.569, 3.221, 11.999], [0.868, 6.426, 6.058], [6.115, 4.349, 10.962], [1.425, 3.586, 6.238], [3.498, 0.993, 8.58], [4.831, 1.484, 5.884], [4.603, 10.494, 7.95], [9.033, 10.305, 15.282], [6.742, 6.724, 6.867], [9.913, 8.779, 6.798], [4.023, 2.496, 8.182], [3.496, 0.794, 10.225], [2.427, 4.669, 13.333], [8.618, 0.084, 12.172], [8.867, 5.392, 11.761], [6.857, 8.356, 7.11], [3.902, 5.782, 11.23], [2.08, 7.136, 12.61], [9.775, 3.655, 9.83], [6.184, 7.029, 10.755], [1.055, 6.288, 7.676], [3.225, 5.962, 12.737], [8.551, 6.298, 13.126], [1.317, 7.613, 8.566], [9.071, 9.077, 11.771], [0.813, 2.128, 5.835], [0.2, 8.982, 11.544], [2.126, 0.716, 7.728], [3.805, 0.149, 12.727], [4.029, 2.932, 11.471], [6.137, 9.443, 6.114], [8.917, 2.728, 12.131], [1.331, 7.16, 10.092], [4.026, 9.975, 11.309], [0.652, 4.159, 11.931], [4.442, 6.236, 13.756], [5.452, 5.758, 7.237], [7.957, 1.514, 12.604], [3.242, 7.932, 6.446], [4.287, 6.706, 6.63], [5.494, 9.545, 10.885], [4.372, 2.923, 6.639], [5.309, 5.519, 8.844], [2.704, 2.134, 11.112], [8.777, 7.849, 12.765], [4.57, 4.478, 20.503], [8.736, 6.156, 19.754], [2.684, 3.115, 22.154], [4.435, 4.53, 22.64], [6.81, 3.103, 16.495], [10.102, 2.464, 20.115], [4.434, 9.777, 22.653], [6.189, 5.642, 22.359], [5.695, 6.125, 17.641], [9.683, 3.112, 22.158], [0.934, 4.527, 22.64], [2.953, 0.414, 19.723], [4.434, 7.175, 19.093], [2.684, 0.39, 22.357], [0.435, 9.14, 18.908], [4.433, 8.403, 24.125], [5.496, 9.535, 16.557], [7.93, 3.154, 24.112], [5.959, 8.515, 20.074], [3.188, 3.05, 17.881], [9.685, 1.861, 23.742], [2.684, 8.364, 22.17], [4.431, 3.158, 24.11], [0.935, 9.775, 22.653], [6.629, 10.114, 15.054], [10.114, 7.489, 19.555], [4.36, 1.99, 20.026], [2.116, 10.105, 16.058], [7.361, 1.393, 17.154], [7.936, 4.527, 22.643], [0.934, 5.962, 24.17], [2.433, 5.546, 19.2], [4.435, 0.718, 24.17], [6.181, 3.117, 22.156], [6.182, 8.365, 22.17], [1.588, 1.887, 19.982], [7.896, 4.496, 20.556], [0.935, 0.717, 24.171], [0.937, 3.156, 24.11], [9.898, 0.508, 19.272], [2.685, 7.108, 23.749], [6.319, 4.037, 18.149], [7.94, 5.961, 24.173], [9.684, 0.384, 22.362], [6.186, 0.39, 22.359], [1.896, -0.103, 18.027], [7.789, 1.961, 19.912], [7.662, 9.559, 20.471], [1.385, 9.739, 20.479], [9.686, 5.64, 22.355], [9.682, 8.361, 22.168], [4.434, 5.963, 24.169], [6.076, 3.129, 20.106], [7.933, 9.775, 22.655], [6.185, 1.865, 23.74], [0.777, 4.155, 20.532], [2.747, 3.634, 19.956], [6.208, 9.653, 18.42], [4.26, 0.745, 17.586], [2.685, 1.866, 23.739], [4.392, 9.681, 20.503], [2.683, 5.642, 22.354], [2.11, 7.824, 18.198], [3.724, 9.134, 15.82], [7.956, 0.284, 18.858], [7.935, 0.716, 24.175], [9.686, 7.108, 23.749], [0.935, 8.403, 24.125], [6.186, 7.11, 23.751], [6.024, 7.67, 16.575], [7.93, 8.402, 24.126], [6.959, 6.873, 19.213], [8.568, 3.744, 15.332], [6.022, 5.069, 15.744], [3.713, 6.073, 17.143], [7.778, 1.468, 14.193], [2.458, 0.479, 13.142], [1.175, 4.171, 13.185], [0.407, 8.974, 16.195], [4.93, 2.577, 16.061], [8.962, 9.297, 17.589], [2.658, 1.595, 15.87], [9.354, 8.966, 16.125], [8.742, 7.778, 15.525], [10.053, 3.265, 18.255], [9.658, 5.709, 14.199], [7.785, 0.262, 14.926], [3.059, 6.678, 18.425], [1.926, 1.525, 12.355], [10.591, 4.72, 16.407], [3.732, 2.037, 16.89], [9.875, 4.445, 15.096], [1.757, -0.183, 14.0], [8.985, 5.375, 17.978], [0.425, 3.651, 14.236], [9.874, 4.428, 17.648]]}, "run_times": ["melt and quench of 2 cells with the learned potential PET-MAD, 64 runs (168 atoms): 2,124 to 6,098 s each on 4 vCPUs (AMD EPYC, Intel Xeon).", "r²SCAN relaxation, 128 runs (168 atoms): 118 to 1,279 s each on 16 vCPUs (AMD EPYC, Intel Xeon).", "HSE06 single point, 4 runs (168 atoms): 417 to 1,063 s each on 16 vCPUs (AMD EPYC, Intel Xeon)."]}